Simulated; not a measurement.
{"formula": "Mg3In4", "space_group": "I4/mmm", "property": "Bader charges", "method": {"name": "r²SCAN, with Bader's analysis of the density", "program": "our DFT code", "known_error": "In our tests on over 100 crystals, our DFT code's and VASP's mean charges of an element differed by 0.01 e in the median, and by about 0.3 e at most, in perchlorates, where our DFT code's match a calculation with all the electrons."}, "notes": ["Sites are numbered by element in the order of the structure's list, and are given only where an element's atoms differ by 0.05 e or more.", "A Bader charge is not an oxidation state: in a salt it's usually smaller, and in an alloy it also counts how the atoms share the space.", "Our own script averages the atoms' charges, and gives any maximum of the density on a bond between two like atoms of a non-metal or metalloid to those atoms.", "Electrons between the atoms, as in an electride, count as an atom's unless the density has a maximum there."], "structure": {"cell": {"a": 3.982, "c": 21.156}, "sites": [["Mg", "2a", 0, 0, 0], ["Mg", "4e", 0, 0, 0.2868], ["In", "4e", 0, 0, 0.1445], ["In", "4e", 0, 0, 0.4287]], "relaxed_in": "r²SCAN", "starting_structure": "a calculated one from the Alexandria database"}, "values": {"mean_charges_e": {"Mg": 1.34, "In": -1.0}, "charges_of_unlike_sites_e": {"Mg1": 1.42, "Mg2": 1.3, "In1": -1.3, "In2": -0.71}, "mean_basin_volumes_Å3": {"Mg": 9.4, "In": 34.9}}, "ground_state": {"method": "r²SCAN", "program": "our DFT code", "energy_above_hull_meV_per_atom": 68, "magnetic_order": "none"}, "notes_on_the_results": {"notes": ["The remaining notes are on the crystal's structure and ground state.", "The crystal lies 68 meV per atom above another structure of this formula, one built by analogy with a form of Mg₃Ag₂In₂, in space group Cmmm."]}, "run_times": {"this_property": ["Our DFT code, r²SCAN single point with Bader charges (7 atoms, 675 k-points): 31 s on 4 vCPUs (Intel Xeon)."]}}